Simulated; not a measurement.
{"formula": "Rh5Ga4Ge", "space_group": "P4/mmm", "property": "electric field gradients and quadrupole couplings", "method": {"name": "r²SCAN", "program": "dft", "known_error": "In our tests on 74 crystals, 83 quadrupole couplings of various elements lay typically 10% from the measured ones, and within 25% four times in five, though small ones can be far off."}, "notes": ["The gradients are for atoms at rest. Vzz is the tensor's principal value of largest size. A coupling is the size of eQVzz/h, for the isotope's tabulated quadrupole moment Q (Stone, IAEA, INDC(NDS)-0833, 2021). A site's number counts its element's sites in the structure's order."], "caution": "Some of these results are doubtful; see the notes after them.", "values": {"sites": {"Rh1": {"Vzz_1e21_V_per_m2": 2.29, "asymmetry": 0.0}, "Rh2": {"Vzz_1e21_V_per_m2": 2.21, "asymmetry": 0.0}, "Rh3": {"Vzz_1e21_V_per_m2": 0.52, "asymmetry": 0.0}, "Ga1": {"Vzz_1e21_V_per_m2": -0.78, "asymmetry": 0.0, "Vzz_axis": "along c", "isotope": "69Ga", "quadrupole_coupling_size_MHz": 3.25, "highest_NQR_line_MHz": 1.62}, "Ga2": {"Vzz_1e21_V_per_m2": -1.14, "asymmetry": 0.0, "Vzz_axis": "along c", "isotope": "69Ga", "quadrupole_coupling_size_MHz": 4.73, "highest_NQR_line_MHz": 2.36}, "Ge": {"Vzz_1e21_V_per_m2": -5.18, "asymmetry": 0.0, "isotope": "73Ge", "quadrupole_coupling_size_MHz": 24.5, "highest_NQR_line_MHz": 4.09}}}, "structure": {"cell": {"a": 2.95, "c": 15.716}, "sites": [["Rh", "1a", 0, 0, 0], ["Rh", "2g", 0, 0, 0.1963], ["Rh", "2g", 0, 0, 0.3978], ["Ga", "2h", 0.5, 0.5, 0.0984], ["Ga", "2h", 0.5, 0.5, 0.2957], ["Ge", "1d", 0.5, 0.5, 0.5]], "relaxed_in": "r²SCAN", "starting_structure": "a calculated one from the Alexandria database"}, "ground_state": {"method": "r²SCAN", "program": "dft", "energy_above_hull_meV_per_atom": 63, "magnetic_order": "none"}, "notes_on_the_results": {"notes": ["By Löwdin's projections, Ga1's p orbital along the axis of Vzz holds 0.73 electrons, and the two across it 0.71 each on average; Ga2's p orbital along the axis of Vzz holds 0.74 electrons, and the two across it 0.71 each on average. These counts move charge from anions to cations, so they compare only between sites with like neighbours, and to about 0.03 electron. In our tests an imbalance of under 0.2 electron followed the gradient poorly.", "At Rh1, Rh2, Rh3 and Ge, a coarser mesh of k-points may change the gradient by up to a quarter, or by 0.04 × 10²¹ V/m² where it is small."]}, "run_times": {"this_property": ["r²SCAN single point with electric field gradients (10 atoms, 2,904 k-points): 21 s on 16 vCPUs (AMD EPYC).", "r²SCAN single point with electric field gradients (10 atoms, 1,350 k-points): 38 s on 4 vCPUs (AMD EPYC).", "r²SCAN single point (10 atoms, 676 k-points): 30 s on 4 vCPUs (AMD EPYC).", "Together these used 10 vCPU-minutes."]}}